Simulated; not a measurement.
{"formula": "La2Pd3Al9", "space_group": "C2/c", "property": "electric field gradients and quadrupole couplings", "method": {"name": "r²SCAN", "program": "our DFT code", "known_error": "In our tests on 74 crystals, 83 quadrupole couplings of various elements lay typically 10% from the measured ones, and within 25% four times in five, though small ones can be far off."}, "notes": ["The gradients are for atoms at rest. Vzz is the tensor's principal value of largest size. A coupling is the size of eQVzz/h, for the isotope's tabulated quadrupole moment Q (Stone, IAEA, INDC(NDS)-0833, 2021). A site's number counts its element's sites in the structure's order."], "caution": "Some of these results are doubtful; see the notes after them.", "structure": {"cell": {"a": 13.483, "b": 7.732, "c": 10.634, "beta": 114.77}, "sites": [["La", "8f", 0.1692, 0.0844, 0.2504], ["Pd", "4c", 0.25, 0.25, 0], ["Pd", "8f", 0.085, 0.2434, 0.5002], ["Al", "4e", 0, 0.3775, 0.25], ["Al", "8f", 0.0594, 0.0889, 0.9277], ["Al", "8f", 0.0978, 0.4164, 0.0469], ["Al", "8f", 0.1006, 0.3192, 0.7473], ["Al", "8f", 0.2226, 0.4201, 0.4294]], "relaxed_in": "r²SCAN", "starting_structure": "a calculated one from the Alexandria database"}, "values": {"sites": {"La": {"Vzz_1e21_V_per_m2": 0.85, "asymmetry": 0.83, "isotope": "139La", "quadrupole_coupling_size_MHz": 4.22, "highest_NQR_line_MHz": 0.838}, "Pd1": {"Vzz_1e21_V_per_m2": 1.88, "asymmetry": 0.7, "isotope": "105Pd", "quadrupole_coupling_size_MHz": 30.1, "highest_NQR_line_MHz": 8.35}, "Pd2": {"Vzz_1e21_V_per_m2": -2.14, "asymmetry": 0.59, "isotope": "105Pd", "quadrupole_coupling_size_MHz": 34.1, "highest_NQR_line_MHz": 9.66}, "Al1": {"Vzz_1e21_V_per_m2": 1.39, "asymmetry": 0.04, "Vzz_axis": "at 79° to its shortest bond (to Pd)", "isotope": "27Al", "quadrupole_coupling_size_MHz": 4.91, "highest_NQR_line_MHz": 1.47}, "Al2": {"Vzz_1e21_V_per_m2": 1.42, "asymmetry": 0.1, "Vzz_axis": "at 77° to its shortest bond (to Pd)", "isotope": "27Al", "quadrupole_coupling_size_MHz": 5.04, "highest_NQR_line_MHz": 1.51}, "Al3": {"Vzz_1e21_V_per_m2": 3.35, "asymmetry": 0.02, "Vzz_axis": "at 74° to its shortest bond (to Pd)", "isotope": "27Al", "quadrupole_coupling_size_MHz": 11.9, "highest_NQR_line_MHz": 3.56}, "Al4": {"Vzz_1e21_V_per_m2": 1.25, "asymmetry": 0.14, "Vzz_axis": "at 84° to its shortest bond (to Pd)", "isotope": "27Al", "quadrupole_coupling_size_MHz": 4.44, "highest_NQR_line_MHz": 1.33}, "Al5": {"Vzz_1e21_V_per_m2": 1.16, "asymmetry": 0.28, "Vzz_axis": "at 81° to its shortest bond (to Pd)", "isotope": "27Al", "quadrupole_coupling_size_MHz": 4.11, "highest_NQR_line_MHz": 1.21}}}, "ground_state": {"method": "r²SCAN", "program": "our DFT code", "energy_above_hull_meV_per_atom": 21, "magnetic_order": "none"}, "notes_on_the_results": {"notes": ["By Löwdin's projections, Al1's p orbital along the axis of Vzz holds 0.64 electrons, and the two across it 0.74 each on average; Al2's p orbital along the axis of Vzz holds 0.66 electrons, and the two across it 0.76 each on average; Al3's p orbital along the axis of Vzz holds 0.58 electrons, and the two across it 0.78 each on average. These counts move charge from anions to cations, so they compare only between sites with like neighbours, and to about 0.03 electron. In our tests such counts followed large changes of a gradient, but not always those of about 10%.", "The gradient at Pd1 and Pd2 is what is left of large parts that cancel. In our repeats of gradients over 0.3 × 10²¹ V/m² that passed our other checks, our DFT code's and VASP's sizes differed by over a quarter at 3 of 36 sites of Pd and 12 of 55 of Pt.", "At La, Pd1 and Pd2, a coarser mesh of k-points may change the gradient by up to a quarter, or by 0.04 × 10²¹ V/m² where it is small.", "Where the asymmetry is near 1, Vzz's sign and axis say little."]}, "run_times": {"this_property": ["Our DFT code, r²SCAN single point with electric field gradients, 2 runs (28 atoms): 16 s (108 k-points) and 24 s (192 k-points) on 16 vCPUs (AMD EPYC).", "Our DFT code, r²SCAN single point (28 atoms, 200 k-points): 32 s on 16 vCPUs (AMD EPYC).", "Together these used 19 vCPU-minutes."]}}